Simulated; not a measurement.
{"formula": "BaRh2Sb2", "space_group": "P4/nmm", "property": "orbital make-up of the electronic states", "method": {"name": "r²SCAN, with Löwdin's projections of the states", "program": "our DFT code", "known_error": "In our tests on 61 crystals, our DFT code and VASP agreed within 0.05 eV on a centre and 1 point on a share nine times in ten, but another choice of orbitals often changes a share by 10 to 60% of itself, and typically moves a centre by 0.1 eV, or by 0.3 for an early metal's d and 0.7 for a metal's p."}, "notes": ["Our DFT code projects the states on free atoms' orbitals, made orthogonal by Löwdin's method, and our own script averages over energy, so counts and shares are approximate.", "A shell's centre is the mean energy of the middle 80% of its filled states, over all its element's atoms, and its marks are the means around their 10% and 90% points. Its count includes its share of the bonds, so a formally empty shell has one too.", "Energies are from the Fermi level, and states are counted down to −12 eV, or −17 for Ba 5p, Sb 5s and Sb 5p. A shell may have gaps between its marks, so its centre is a mean and needn't be a level. Weight in a distant band can pull a mark far out, and the centre too.", "Densities of states are of both spins, and are converged to about 5%, except beside narrow peaks and in dips. Those at the Fermi level are averaged over about 0.1 eV, so beside a steep edge they take in its tail.", "The rest of the states lies in shells that aren't named, such as most elements' outer s, or in no orbital, as between the atoms. Most metals' empty p shells aren't projected on, so their neighbours' counts and shares take in part of that weight.", "The empty d shell of Ba is projected on for the shares, and not for the counts.", "The d shell of Ba is wide enough to take in part of the neighbours' states, so its weight at the Fermi level can be too high.", "These states are calculated without spin–orbit coupling, which would split Ba 5p and Sb 5p."], "caution": "The crystal's structure or ground state is in some doubt; see the notes after the results.", "values": {"filled_shells": {"Ba 5p": {"electrons_per_atom": 6.0, "centre_eV": -13.31, "lower_mark_eV": -13.5, "upper_mark_eV": -12.0}, "Rh 4d": {"electrons_per_atom": 8.6, "centre_eV": -2.34, "lower_mark_eV": -4.2, "upper_mark_eV": -0.9}, "Sb 5s": {"electrons_per_atom": 1.6, "centre_eV": -9.83, "lower_mark_eV": -11.1, "upper_mark_eV": -5.6}, "Sb 5p": {"electrons_per_atom": 3.5, "centre_eV": -3.43, "lower_mark_eV": -5.7, "upper_mark_eV": -0.7}}, "states_at_the_fermi_level_per_eV_per_atom": 0.66, "mean_states_per_eV_per_atom_in_ranges_from_the_fermi_level": {"−1.5 to 0 eV": 0.69, "−0.3 to 0 eV": 0.78, "0 to 0.3 eV": 0.6, "0 to 1.5 eV": 0.46}, "shares_at_the_fermi_level_percent": {"Rh 4d": 51, "Sb 5p": 27, "Ba 5d": 14, "Sb 5s": 2, "the rest": 6}, "states_at_the_fermi_level_per_eV_per_atom_of_its_element": {"Ba 5d": 0.46, "Rh 4d": 0.85, "Sb 5s": 0.039, "Sb 5p": 0.44}}, "structure": {"origin_choice": 2, "cell": {"a": 4.684, "c": 10.586}, "sites": [["Ba", "2c", 0.25, 0.25, 0.2499], ["Rh", "2a", 0.75, 0.25, 0], ["Rh", "2c", 0.25, 0.25, 0.6196], ["Sb", "2b", 0.75, 0.25, 0.5], ["Sb", "2c", 0.25, 0.25, 0.8778]], "relaxed_in": "r²SCAN", "starting_structure": "a calculated one from the Open Quantum Materials Database"}, "ground_state": {"method": "r²SCAN", "program": "our DFT code", "energy_above_hull_meV_per_atom": 39, "magnetic_order": "none"}, "notes_on_the_results": {"notes": ["Within 1.5 eV of the Fermi level the density of states, per eV and atom and averaged over about 0.1 eV, is highest (0.92) at the lower end of that range. Within 1.5 eV of the Fermi level it is lowest (0.28) at +1.25 eV.", "The remaining notes are on the crystal's structure and ground state.", "The crystal's relaxation began in space group P2_1/m with 10 atoms in the primitive cell, and ended within 0.03 Å of the higher symmetry of space group P4/nmm.", "The crystal lies 39 meV per atom above another structure of this formula, one from our own calculations in space group C2/c."]}, "run_times": {"this_property": ["Our DFT code, r²SCAN single point with density of states, 2 runs (10 atoms, 256 k-points, 1,372-point k-mesh for the density of states): 49 to 55 s each on 16 vCPUs (AMD EPYC).", "Of these, the runs added for the analysis of the shells (methods run: r²SCAN) used 13 vCPU-minutes.", "Of these, the runs added for the analysis of the Fermi level (methods run: r²SCAN) used 15 vCPU-minutes.", "A calculation may also rest on runs that weren't added for it."]}}